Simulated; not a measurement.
{"formula": "MnPt", "space_group": "P4/mmm", "property": "core-level shift in X-ray photoemission", "of": {"line": "Mn 2p", "reference": "ferromagnetic MnP, in space group 62"}, "method": {"name": "r²SCAN without spin–orbit coupling, with a core electron lifted to the Fermi level on one atom in a supercell of 32 atoms, and the valence electrons relaxed (ΔSCF). Our own script subtracts the reference crystal's result", "program": "VASP 6.6.1", "known_error": "Our only tests on magnets were ten lines of Fe, Co, Ni, NiO, Co₃Sn₂S₂, CuBi₂O₄ and VN (to which r²SCAN gives moments), of which divalent Cu's lay 1.5 eV below the measured one, and the others from 0.7 below to 0.4 above, while in ionic oxides without moments most lines were about 1 eV too high."}, "notes": ["A positive shift is a higher binding energy than the reference's. The initial-state part is from the level's depth in the ground state, and the screening part is positive where the hole is screened less well than in the reference. Satellites, vibrations and surfaces are left out.", "The level's depth is from the crystal's own cell, and the screening part from two runs of the supercell with the same settings, with the hole and without. There the hole's atom is a species of its own, and the others may have softer PAW files.", "The reference was calculated at its measured structure.", "The remaining notes are on the crystal's structure and ground state.", "r²SCAN can give a metal moments that are too large, or that the real one lacks, and can choose the wrong order.", "r²SCAN's large moments on Mn made several metals' volumes over 5% too large in our tests."], "caution": "Some of these results are doubtful; see the notes after them.", "values": {"binding_energy_from_the_fermi_level_eV": 639.46, "binding_energy_shift_eV": 0.76, "initial_state_part_eV": 0.12, "screening_part_eV": 0.63, "counted_from": "the Fermi level", "reference_counted_from": "the Fermi level"}, "structure": {"cell": {"a": 2.834, "c": 3.659}, "sites": [["Mn", "1a", 0, 0, 0], ["Pt", "1d", 0.5, 0.5, 0.5]], "relaxed_in": "r²SCAN", "starting_structure": "a measured one from the Crystallography Open Database"}, "ground_state": {"method": "r²SCAN", "program": "our DFT code", "energy_above_hull_meV_per_atom": 0, "magnetic_order": "antiferromagnetic"}, "notes_on_the_results": {"notes": ["The spins were started in the crystal's antiferromagnetic order. The calculated moment on Mn, if it is real, would split the line into a multiplet. That is left out, since the level is averaged over both spins, so a spectrum's tallest peak may lie elsewhere. The hole changes its atom's valence moment from 4.0 to 3.1 μB. A real line then has satellites, and this is the energy of its best screened part.", "In the reference, the hole changes its atom's moment from 1.9 to 0.3 μB, which is part of the screening there."]}, "run_times": {"this_property": ["VASP, r²SCAN ground state with its core levels, 2 runs (spin-polarised): 3.4 min (4 atoms, 3,528 k-points) and 4.5 min (8 atoms, 896 k-points) on 16 vCPUs (Intel Xeon).", "VASP, r²SCAN ΔSCF core-level binding energy from a ground state and a core-hole run, 2 runs (32 atoms, spin-polarised): 14 min (75 k-points) and 39 min (4×4×4 k-mesh) on 16 vCPUs (Intel Xeon).", "Together these used 16 vCPU-hours.", "Its runs, timed or not, include those on its reference."]}}